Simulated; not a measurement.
{"formula": "ScPS4", "space_group": "P-1", "property": "electronic permittivity and Born charges", "method": {"name": "HSE06 perturbation theory, with the ions held, on the structure from r²SCAN+rVV10", "program": "dft", "known_error": "In our tests of HSE06 on 19 crystals without moments, the electronic permittivity was typically 2% from the measured one, and at worst 35% too low."}, "notes": ["Those differ slightly, which adds to the error of any difference between the runs, and can by itself fail a check.", "The indices and the reflectance, at normal incidence, hold well below the gap and above the vibrations, and the polarisability is by Clausius and Mossotti's relation. A single permittivity is a mean over directions, and the single index and the reflectance follow from the mean electronic permittivity. The principal indices are listed lowest first, and the birefringence is their spread.", "Tensors have x along a and y in the plane of a and b, and a Born tensor is that of the atom at its site's listed position, with a row for each direction of the field. An element's sites are numbered in the structure's order.", "The structure's stability wasn't tested in HSE06.", "The remaining notes are on the crystal's structure and ground state.", "The gap in r²SCAN+rVV10 is typically 20 to 30% too narrow, by our tests."], "caution": "Some of these results are doubtful; see the notes after them.", "structure": {"cell": {"a": 6.199, "b": 6.452, "c": 6.679, "alpha": 85.72, "beta": 88.61, "gamma": 81.59}, "sites": [["Sc", "2i", 0.2055, 0.1967, 0.0648], ["P", "2i", 0.3095, 0.7653, 0.8086], ["S", "2i", 0.0836, 0.0285, 0.745], ["S", "2i", 0.1162, 0.5366, 0.7827], ["S", "2i", 0.403, 0.7817, 0.0998], ["S", "2i", 0.4229, 0.2612, 0.3677]], "relaxed_in": "r²SCAN+rVV10", "starting_structure": "a calculated one from the Materials Project"}, "values": {"electronic_permittivity": 5.16, "refractive_index": 2.27, "principal_refractive_indices": [2.042, 2.301, 2.452], "birefringence": 0.411, "reflectance_below_the_gap": 0.151, "electronic_polarisability_Å3_per_formula_unit": 18.3, "electronic_permittivity_tensor": [[6.0, -0.02, -0.12], [-0.02, 5.27, 0.16], [-0.12, 0.16, 4.2]], "born_charges_e": [{"site": "Sc", "mean": 3.12, "tensor": [[4.22, 0.14, -0.07], [-0.16, 3.25, 0.11], [0.18, 0.33, 1.9]]}, {"site": "P", "mean": 2.5, "tensor": [[3.67, 0.11, -0.07], [0.46, 2.43, 0.4], [-0.42, 0.18, 1.41]]}, {"site": "S1", "mean": -1.41, "tensor": [[-1.74, -0.05, 0.02], [0.08, -1.72, -0.27], [-0.04, -0.1, -0.78]]}, {"site": "S2", "mean": -1.53, "tensor": [[-1.92, -0.26, 0.24], [-0.46, -2.11, 0.35], [0.16, 0.07, -0.57]]}, {"site": "S3", "mean": -1.34, "tensor": [[-1.91, 0.17, -0.1], [0.15, -1.25, -0.33], [-0.04, -0.31, -0.87]]}, {"site": "S4", "mean": -1.34, "tensor": [[-2.32, -0.1, -0.02], [-0.07, -0.61, -0.27], [0.15, -0.17, -1.09]]}]}, "ground_state": {"method": "r²SCAN+rVV10", "program": "dft", "energy_above_hull_meV_per_atom": 0, "magnetic_order": "none"}, "notes_on_the_results": {"notes": ["The field's k-mesh was a little too coarse. So HSE06's response is corrected by two thirds of the change that r²SCAN shows from that mesh to a converged one, since HSE06's electronic permittivity changed by about that share in our tests. Uncorrected, the mean electronic permittivity is 5.10.", "Light that passes straight through the layers has indices of 2.295 and 2.450, which differ by 0.155."]}, "run_times": {"this_property": ["HSE06 single point (12 atoms, 3×3×3 k-mesh): 13 s on 16 vCPUs (AMD EPYC).", "HSE06 DFPT permittivity and Born charges with their ground state (12 atoms, 3×3×3 k-mesh): 9.4 min on 16 vCPUs (AMD EPYC).", "r²SCAN DFPT permittivity and Born charges with their ground state (12 atoms, 3×3×3 k-mesh): 32 s on 16 vCPUs (AMD EPYC).", "r²SCAN DFPT permittivity and Born charges with their ground state (12 atoms, 60 k-points, 60-point k-mesh for the density and further k-points of its own for the field's response): 40 s on 16 vCPUs (AMD EPYC).", "Together these used 2.9 vCPU-hours."]}}